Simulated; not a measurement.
{"formula": "ScZr9Al2", "space_group": "P4/mmm", "property": "optical response and colour of a metal", "method": {"name": "r²SCAN", "program": "dft", "known_error": "In our tests on 21 metals, its reflectance near 633 nm missed the measured one by 4 percentage points in the median, but by 19 to 28 in copper, TiN and AuAl₂, and in an earlier test by 38 in VN."}, "notes": ["The spectrum is that of independent particles, without local fields or spin–orbit coupling. The free electrons' damping isn't calculated, but taken as 0.1 eV. The transitions between bands are smeared by 0.1 eV, and their lifetimes, which would smooth peaks and dips, are left out.", "A reflectance is a flat surface's at normal incidence, and the colour is that of its mirror reflection in daylight. They and ε are means over polarisations. The film is free-standing and has that mean ε, and the sunlight is AM1.5G. The sphere is far smaller than the wavelength, and a value for a range is a mean over photon energy.", "The lowest plasmon is taken as the first energy at which ε₁ rises through zero with an ε₂ under 2, or under 5 if that zero is sharp. The strongest peak of energy loss can lie far higher. Over 8 eV ε₁ often grazes zero, so the plasmon can be many eV wide, and another zero could have counted. Its energy hasn't been tested against measurement."], "values": {"unscreened_plasma_energy_of_free_electrons_eV": 2.73, "least_unscreened_plasma_energy_over_polarisations_eV": 2.27, "polarisation_of_plasmon_and_onset": "across c", "lowest_plasmon_eV": 15.95, "interband_onset_eV": null, "reflectance_percent": {"450 nm": 54, "550 nm": 58, "633 nm": 60, "650 nm": 61}, "permittivity_at_633_nm": {"ε1": -5.2, "ε2": 23}, "interband_ε2": {"0.5 eV": 88, "0.75 eV": 71, "1 eV": 52, "1.25 eV": 43, "1.5 eV": 33, "2 eV": 22, "3 eV": 16, "5 eV": 6.9}, "plasmonic_quality_−ε1/ε2_at_633_nm": 0.23, "colour_CIELAB": {"L*": 81, "a*": 1, "b*": 4, "C*": 4}, "sunlight_absorbed_by_an_opaque_piece_percent": 37, "daylight_through_a_10_nm_film_percent": 22, "width_of_hyperbolic_range_eV": 0.0, "absorption_of_a_small_sphere_in_water_um2_per_um3": {"400 to 700 nm": 15, "700 to 1350 nm": 4.0}, "mean_interband_ε2_from_800_to_2500_nm": 56}, "structure": {"cell": {"a": 4.436, "c": 13.317}, "sites": [["Sc", "1a", 0, 0, 0], ["Zr", "1c", 0.5, 0.5, 0], ["Zr", "2e", 0, 0.5, 0.5], ["Zr", "2h", 0.5, 0.5, 0.3391], ["Zr", "4i", 0, 0.5, 0.1746], ["Al", "2g", 0, 0, 0.3365]], "relaxed_in": "r²SCAN", "starting_structure": "a calculated one from the Alexandria database"}, "ground_state": {"method": "r²SCAN", "program": "dft", "energy_above_hull_meV_per_atom": 39, "magnetic_order": "none"}, "notes_on_the_results": {"notes": ["The free electrons' plasma energy is 2.73 eV (2.9 across c and 2.3 along c). The plasmon is given for light polarised across c, where the crystal conducts best. That polarisation's ε₁ first rises through zero at 0.43 eV, but with an ε₂ of 91 that is too damped to count as a plasmon. The lowest zero that is sharp, or has little loss, is the plasmon at 15.95 eV.", "Up to 8 eV, the mean ε₂ of the transitions between bands has a local peak of 6.5 at 7.2 eV. For light polarised across c, the ε₂ of the transitions between bands is already over 1 at 0.3 eV, the lowest energy that is looked at, so no onset is given. A clear window, in which it stays under 1 just above the plasmon, is looked for only where the plasmon lies under 5 eV.", "The absorption of a small sphere of it in water has no strong, clear peak between 0.5 and 5 eV, but rises to 78 μm² per μm³ by 5 eV. The sphere's plasmon needs ε₁ near −3.5 and a small ε₂.", "From 0.3 eV, the lowest energy that is looked at, to 0.42 eV, ε₁ is negative for one polarisation and positive for another. But to count as hyperbolic it has to be larger in size than ε₂ in both, and no such range is 0.05 eV wide. Within that stretch it comes nearest at 0.40 eV, where ε is −6.3 + 95i across c and 7.7 + 123i along c."]}, "run_times": {"this_property": ["r²SCAN single point with independent-particle optics (12 atoms, 256 k-points, 128-point k-mesh for the optics, 190 bands, k·p interpolation between the k-points): 2.2 min on 4 vCPUs (AMD EPYC)."]}}